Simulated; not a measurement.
{"formula": "PdCu2Al4", "space_group": "I4/mmm", "property": "plasma frequency and Fermi velocity", "method": {"name": "r²SCAN", "program": "The DFT code and BoltzTraP2 26.3.1", "known_error": "In our tests on 28 metals, its plasma frequencies missed the measured ones by 13% in the median and were mostly too high, most of all in the magnets Fe and FeSn, at 1.7 and 2.6 times the measured."}, "notes": ["BoltzTraP2 interpolated the bands from 196 irreducible k-points. The sums over the Fermi surface are at 300 K, without spin–orbit coupling. The plasma frequency is Drude's, unscreened. All electrons are taken to have one mean free path λ, which isn't calculated. Correlations that make electrons heavier are left out."], "structure": {"cell": {"a": 5.919, "c": 5.881}, "sites": [["Pd", "2a", 0, 0, 0], ["Cu", "4c", 0, 0.5, 0], ["Al", "8f", 0.25, 0.25, 0.25]], "relaxed_in": "r²SCAN", "starting_structure": "a calculated one from the Alexandria database"}, "values": {"plasma_frequency_eV": 6.62, "rms_fermi_velocity_1e5_m_per_s": 11.0, "resistivity_times_mean_free_path_1e-16_ohm_m2": 12.9, "lowest_plasma_frequency_eV": 6.57, "highest_plasma_frequency_eV": 6.72, "resistivity_times_mean_free_path_along_best_axis_1e-16_ohm_m2": 12.8, "resistivity_times_mean_free_path_along_worst_axis_1e-16_ohm_m2": 13.0}, "ground_state": {"method": "r²SCAN", "program": "dft", "energy_above_hull_meV_per_atom": 84, "magnetic_order": "none"}, "notes_on_the_results": {"notes": ["The plasma frequency is 6.57 eV in the ab plane and 6.72 along c, with a root mean square of 6.62. On their own k-mesh, these sums have 0.20 states per eV and atom at the Fermi level.", "The resistivity times λ is 13.0 × 10⁻¹⁶ Ω m² in the ab plane and 12.8 along c, with a harmonic mean of 12.9."]}, "run_times": {"this_property": ["r²SCAN single point with band energies, 2 runs (7 atoms, 8×8×8 k-mesh): 20 s (bands at 75 k-points) and 24 s (bands at 196 k-points) on 4 vCPUs (Intel Xeon).", "r²SCAN single point with band energies (7 atoms, 8×8×8 k-mesh, bands at 320 k-points): 4 s on 16 vCPUs (AMD EPYC).", "BoltzTraP2, band interpolation and Boltzmann transport, 2 runs (7 atoms, 5 bands): 9 s (75 irreducible k-points) and 9 s (196 irreducible k-points) on 4 vCPUs (Intel Xeon).", "Together these used 5.2 vCPU-minutes."]}}